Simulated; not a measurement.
{"formula": "CeAu4Si2", "space_group": "Cmmm", "property": "plasma frequency and Fermi velocity", "method": {"name": "r²SCAN", "program": "The DFT code and BoltzTraP2 26.3.1", "known_error": "In our tests on 28 metals, its plasma frequencies missed the measured ones by 13% in the median and were mostly too high, most of all in the magnets Fe and FeSn, at 1.7 and 2.6 times the measured."}, "notes": ["BoltzTraP2 interpolated the bands from 1782 irreducible k-points. The sums over the Fermi surface are at 300 K, without spin–orbit coupling. The plasma frequency is Drude's, unscreened. All electrons are taken to have one mean free path λ, which isn't calculated. Correlations that make electrons heavier are left out.", "These are the figures of the magnetic order that is given, and can change much with that order.", "Where Ce's 4f states lie at the Fermi level, their correlation can make the real velocity and plasma frequency far lower.", "The remaining notes are on the crystal's structure and ground state.", "r²SCAN leaves the 4f electron of trivalent Ce at the Fermi level, which can make an insulator a metal. A partly filled 4f shell has several states in r²SCAN, and a calculation can end in one that is up to 0.1 eV per atom above the lowest.", "r²SCAN can give a metal moments that are too large, or that the real one lacks, and can choose the wrong order."], "caution": "The crystal's structure or ground state is in some doubt; see the notes after the results.", "structure": {"cell": {"a": 4.385, "b": 13.661, "c": 4.396}, "sites": [["Ce", "2a", 0, 0, 0], ["Au", "4i", 0, 0.3253, 0], ["Au", "4j", 0, 0.1742, 0.5], ["Si", "4j", 0, 0.413, 0.5]], "relaxed_in": "r²SCAN", "starting_structure": "a calculated one from the Materials Project"}, "values": {"plasma_frequency_eV": 5.04, "rms_fermi_velocity_1e5_m_per_s": 7.5, "resistivity_times_mean_free_path_1e-16_ohm_m2": 15.4, "lowest_plasma_frequency_eV": 4.56, "highest_plasma_frequency_eV": 5.29, "resistivity_times_mean_free_path_along_best_axis_1e-16_ohm_m2": 14.3, "resistivity_times_mean_free_path_along_worst_axis_1e-16_ohm_m2": 17.0, "spin_polarisation_of_current_percent": -8}, "ground_state": {"method": "r²SCAN", "program": "dft", "energy_above_hull_meV_per_atom": 0, "magnetic_order": "ferromagnetic", "kind_of_order_is_decided_in_this_method": false}, "notes_on_the_results": {"notes": ["The plasma frequency is 5.29 eV along a, 5.23 along c and 4.56 along b, with a root mean square of 5.04.", "The resistivity times λ is 14.3 × 10⁻¹⁶ Ω m² along c, 15.1 along a and 17.0 along b, with a harmonic mean of 15.4.", "The mean plasma frequency is 3.41 eV for the majority spin and 3.71 eV for the minority spin, which add in squares. In these sums the two spins have 0.17 and 0.15 states per eV and atom, with root-mean-square velocities of 6.96 and 8.07 × 10⁵ m/s. With one relaxation time, the current's spin polarisation is 8%, in favour of the minority spin.", "The remaining notes are on the crystal's structure and ground state.", "The magnetic order is undecided, since the lowest states are too close to rank with confidence."]}, "run_times": {"this_property": ["r²SCAN single point with band energies, 9 runs (7 atoms, 768 k-points, spin-polarised): from 38 s (bands at 264 k-points) to 72 s (bands at 594 k-points) on 16 vCPUs (AMD EPYC), summing to 8.6 min.", "BoltzTraP2, band interpolation and Boltzmann transport, 4 runs (7 atoms): from 10 s (8 bands, 116 irreducible k-points) to 33 s (9 bands, 1,782 irreducible k-points) on 4 vCPUs (AMD EPYC), summing to 69 s.", "Together these used 2.4 vCPU-hours."]}}